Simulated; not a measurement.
{"property": "core-level binding energies and their shifts (XPS)", "surface": "TiN(111), with a full layer of NH in the places of the next N", "species": "AlEt3 (triethylaluminium), adsorbed whole. Its Al is bonded to 1 N of the surface. Within the slab 1 Ti–H bond formed.", "structure_from": "r²SCAN+rVV10 in our DFT code relaxed it, after a search with a learned potential. It's the lowest structure found in which the adsorbate stays whole, and its reactions, which may lead lower, weren't searched for. In that functional it lies at -1.16 eV from the clean slab and the free adsorbate.", "series": ["Core levels after adsorption of compounds of Al on TiN(111), with a full layer of NH in the places of the next N, changing the ligands", "Core levels after adsorption of AlEt3 on NHx-ended nitrides, changing the nitride", "Core levels after adsorption of AlEt3 on TiN(111), changing how the surface is ended"], "slab": "The slab was cut from the bulk crystal, with 7 atomic layers, of which 4 are Ti. The lowest 3 are held at the bulk's places. A held layer of O covers its back. Here its cell has 48 Ti, 48 N, 27 H, 12 O, Al and 6 C in all, on 0.93 nm², which makes 1.08 of the added species per nm². The full, ordered layer is an idealised ending.", "definition": "A binding energy is the energy that takes one electron out of that atom's core shell, with the other electrons relaxed and the nuclei held, as in the main line of an X-ray photoelectron spectrum (XPS). It counts from the Fermi level. For a shift from a gas, the clean face's work function is added. A shift is this line less the other, so that a positive one is a higher binding energy. Its initial-state part is the change in the depth of the shell's Kohn–Sham level without a hole, and its final-state part is the rest, which is negative where the hole is better screened. Satellites, multiplets and vibrations are left out.", "method": "Plane-wave PAW DFT in VASP 6.6.1, in r²SCAN, RPBE and PBEsol, all on that one structure, with a cutoff of 450 eV, real-space projectors, Gaussian smearing of 0.15 eV, a shifted 3×3 mesh, and the Coulomb kernel cut off across the vacuum. The PAW files are Ti_sv, N_GW, H, O, Al_GW and C. Each energy is the difference of two self-consistent total energies, with and without the hole (ΔSCF). The hole is spherical and has no spin, and the rest of the core is frozen. The runs have no spin. The electron goes to the Fermi level. Our own classical correction, for a charge and its mirror image with the calculated dipole, takes out the repulsion of the hole's periodic images. Charges are Bader's, from critic2, and count the hole's own. They're only a rough guide to a shift, since a hole makes its atom's basin swell, and the border between two atoms of one element moves easily. So a species' gain of Bader electrons overstates what the hole draws from the slab, most of all where its atom is bonded to the surface. A bond here is a distance within about 0.4 Å of the sum of two covalent radii.", "scale": "The calculation gives only differences, so each functional is made to match one measured line of each element, which no shift depends on: Al 2p3/2 at 72.7 eV from the Fermi level in aluminium (as given by Preobrajenski et al., 2021); C 1s at 290.84 eV in CH4 gas (as given by Wang and Chong, 2025); N 1s at 405.52 eV in NH3 gas (as given by Jana and Herbert, 2023); Ti 2p3/2 at 453.8 eV from the Fermi level in titanium (as given by the X-Ray Data Booklet).", "known_errors": "Our lab check was on faces of metals, clean and with atoms or small molecules. r²SCAN missed 19 measured shifts of the substrate's own top atoms by 0.07 eV on average, or 20% of their mean size (RPBE by 0.06 eV and PBEsol by 0.06 eV), and by 0.1 at most, and had the right sign in 15 of the 15 of 0.2 eV or more. It missed 34 binding energies by 0.20 eV on average, or 0.05% (RPBE by 0.26 eV and PBEsol by 0.27 eV), and by 0.7 at most. In a change of those from one species or surface to another it missed by 0.29 eV, or 23% of the changes' mean size. That met our own marks. It had no case like this one, with such a species on this sort of substrate, so these values' errors may be larger. The scale of Al and Ti is set in a metallic crystal, and carries over to other materials less well. On such scales r²SCAN's binding energies of gases were off from measurements by -0.1 to +0.1 eV for Sn, -1.2 to -0.3 eV for Ti, -1.1 to -0.3 eV for Cr, +0.3 to +0.4 eV for Fe and +0.2 to +0.9 eV for Co (at most 0.3%), and no other element was tested. A distance between such a line and another element's has that error too, and shifts between like compounds should be surer. On the molecules by which we chose the PAW files, r²SCAN's shifts differed on average from those of all-electron PySCF, whose whole core relaxes, by 0.15 eV for Al (6%; 6 molecules; 0.09 eV in the final-state part alone), 0.05 eV for C (1%; 10 molecules; 0.03 eV in the final-state part alone), 0.04 eV for N (1%; 8 molecules; 0.02 eV in the final-state part alone) and 0.09 eV for Ti (3%; 3 molecules; 0.10 eV in the final-state part alone). In tests on Al, Cu or Ru, a line moved by 0.02 eV on average and 0.07 at most with the holes twice as far apart, at the same coverage (6 holes, in PBEsol); by 0.01 eV on average and 0.02 at most with a finer k-mesh (6 holes, in PBEsol); by 0.04 eV on average and 0.14 at most with a cutoff of 600 eV and exact projectors (6 holes, in r²SCAN). At the top of a tall species the holes' distance moved one by 0.11 eV. No thicker slab of a metal was tested. No shift of a surface species from a free molecule was checked against measurements, and such a one also has the error of the face's vacuum level. The lines are for this coverage, and include the field of the species in the other cells. In three PBEsol tests outside metals, a quarter of the coverage moved a line by 0.14 to 0.37 eV, or 14 to 27% of the species' change to the vacuum level. A line also depends on its structure: bonds 0.02 Å shorter moved one molecule's Hf 4f by 0.22 eV.", "substrate": {"about": "Its own lines are of a hole in a supercell of 128 atoms of the bulk crystal, at the slab's calculated lattice. The scales' crystals have lattices of their own, so even a pure metal's line can differ a little from the one that sets its scale.", "binding_energy_eV": {"Ti 2p3/2": {"r²SCAN": 454.73, "RPBE": 454.75, "PBEsol": 454.76}, "N 1s": {"r²SCAN": 397.22, "RPBE": 397.22, "PBEsol": 397.43}}, "clean_face's_work_function_eV": {"r²SCAN": 2.43, "RPBE": 2.39, "PBEsol": 2.54}, "work_function_with_the_species_in_r²SCAN_eV": 4.02}, "lines": [{"line": "Al 2p3/2", "atom": "Al1", "which_is": "Al in AlEt3, bonded to 3 C, and to N of the surface", "atoms_like_it_with_itself": 1, "bond_lengths_ang": {"C": [2.01, 2.02, 2.02], "surface N": [2.04]}, "height_over_the_clean_face's_outermost_heavy_atom_ang": 2.2, "doubt": "With a hole in every cell the work function is under 2 eV, so the species probably draws too many electrons. In one such test, putting the holes twice as far apart cut those by 30%, and the line by 0.11 eV.", "binding_energy_eV": {"r²SCAN": 72.53, "RPBE": 72.48, "PBEsol": 72.4}, "shifts": [{"from": "free AlEt3's Al bonded to 3 C", "eV": {"r²SCAN": -3.94, "RPBE": -3.98, "PBEsol": -3.93}, "initial-state_part_in_r²SCAN_eV": -2.07, "final-state_part_in_r²SCAN_eV": -1.87}], "in_r²SCAN": {"bader_charge_without_and_with_the_hole_e": [2.29, 2.31], "species'_gain_of_bader_electrons_with_the_hole": 0.38, "correction_for_the_hole's_images_already_included_eV": -0.16}}, {"line": "C 1s", "atom": "C2", "which_is": "C in AlEt3, bonded to 2 H, C and Al", "atoms_like_it_with_itself": 3, "bond_lengths_ang": {"H": [1.1, 1.1], "C": [1.53], "Al": [2.01]}, "height_over_the_clean_face's_outermost_heavy_atom_ang": 3.0, "doubt": "With a hole in every cell the work function is under 2 eV, so the species probably draws too many electrons. In one such test, putting the holes twice as far apart cut those by 30%, and the line by 0.11 eV.", "binding_energy_eV": {"r²SCAN": 283.77, "RPBE": 283.78, "PBEsol": 283.84}, "shifts": [{"from": "free AlEt3's C bonded to 2 H, C and Al", "eV": {"r²SCAN": -3.16, "RPBE": -3.16, "PBEsol": -3.1}, "initial-state_part_in_r²SCAN_eV": -1.7, "final-state_part_in_r²SCAN_eV": -1.46}], "in_r²SCAN": {"bader_charge_without_and_with_the_hole_e": [-0.61, -1.26], "species'_gain_of_bader_electrons_with_the_hole": 0.22, "range_of_the_like_atoms'_initial-state_shifts_from_this_one_eV": [-0.04, 0.05], "correction_for_the_hole's_images_already_included_eV": -0.24}}, {"line": "C 1s", "atom": "C3", "which_is": "C in AlEt3, bonded to 3 H and C", "atoms_like_it_with_itself": 3, "bond_lengths_ang": {"H": [1.09, 1.1, 1.1], "C": [1.54]}, "height_over_the_clean_face's_outermost_heavy_atom_ang": 3.2, "doubt": "With a hole in every cell the work function is under 2 eV, so the species probably draws too many electrons. In one such test, putting the holes twice as far apart cut those by 30%, and the line by 0.11 eV.", "binding_energy_eV": {"r²SCAN": 285.04, "RPBE": 285.04, "PBEsol": 285.03}, "shifts": [{"from": "free AlEt3's C bonded to 3 H and C", "eV": {"r²SCAN": -2.87, "RPBE": -2.87, "PBEsol": -2.8}, "initial-state_part_in_r²SCAN_eV": -1.42, "final-state_part_in_r²SCAN_eV": -1.45}], "in_r²SCAN": {"bader_charge_without_and_with_the_hole_e": [0.01, -1.1], "species'_gain_of_bader_electrons_with_the_hole": 0.24, "correction_for_the_hole's_images_already_included_eV": -0.25}}, {"line": "N 1s", "atom": "N4", "which_is": "surface N bonded to H and 3 Ti, and to Al of the species", "atoms_like_it_with_itself": 1, "bond_lengths_ang": {"H": [1.04], "Ti": [2.11, 2.12, 2.24], "species Al": [2.04]}, "hydrogen_bonds": ["donated to N, 2.11 Å from the H"], "height_over_the_clean_face's_outermost_heavy_atom_ang": 0.2, "binding_energy_eV": {"r²SCAN": 396.95, "RPBE": 396.89, "PBEsol": 397.05}, "shifts": [{"from": "the substrate's own line", "eV": {"r²SCAN": -0.27, "RPBE": -0.33, "PBEsol": -0.39}, "initial-state_part_in_r²SCAN_eV": -0.82, "final-state_part_in_r²SCAN_eV": 0.55}], "in_r²SCAN": {"bader_charge_without_and_with_the_hole_e": [-1.72, -1.49], "correction_for_the_hole's_images_already_included_eV": -0.01}}], "agreement_of_the_functionals": {"shifts_whose_sign_they_agree_on": 4, "shifts_whose_sign_they_disagree_on": 0, "their_mean_span": "0.08 eV, or 3% of the shifts' mean size"}, "clean_face's_top_atoms'_binding_energies_in_r²SCAN_eV": ["N bonded to H and 3 Ti, 0.0 Å deep: 396.56", "N bonded to 6 Ti, 2.3 Å deep: 397.12"], "structure": {"about": "In Å, with z along the outward normal. The atoms with lines are numbered, and the rest of the species and the slab's nearest atoms follow.", "cell_ang": [[10.347, 0.0, 0.0], [-5.174, 8.961, 0.0], [0.0, 0.0, 24.0]], "atoms": ["Al1 0.00 0.00 0.00", "C2 1.67 0.77 0.81", "C3 1.10 -2.69 0.98", "N4 -0.02 -0.36 -2.01", "C 1.81 2.30 0.89", "H 2.65 2.62 1.51", "H 1.96 2.73 -0.11", "H 0.91 2.76 1.30", "H 1.54 0.39 1.84", "H 2.62 0.31 0.50", "C -2.86 0.32 0.99", "C -1.54 1.07 0.74", "H -3.60 0.93 1.52", "H -3.34 -0.01 0.06", "H -2.69 -0.58 1.58", "H -1.74 2.05 0.28", "H -1.12 1.33 1.73", "C -0.17 -1.86 0.78", "H 1.52 -3.05 0.03", "H 1.89 -2.10 1.46", "H 0.95 -3.58 1.60", "H -0.56 -1.62 1.78", "H -0.96 -2.48 0.35", "H -0.11 -1.32 -1.64", "H 2.59 1.04 -1.22", "H -2.46 1.13 -1.24", "H 2.65 4.16 -1.21", "H 0.03 -3.43 -1.22", "H 2.59 -1.83 -1.21", "Ti 0.89 1.10 -3.23", "Ti -1.71 -0.35 -3.29", "Ti 0.94 -1.89 -3.35", "H -5.16 -0.37 -1.21", "H -0.01 2.65 -1.20", "H -2.55 -1.88 -1.20", "H 2.61 -4.88 -1.20", "N 2.63 4.12 -2.23", "N -2.57 1.14 -2.25", "N 0.03 -3.35 -2.23", "N 2.63 1.12 -2.23", "N 2.63 -1.86 -2.23", "N 0.03 2.61 -2.21", "N -5.14 -0.37 -2.22", "N -2.55 -1.87 -2.22", "N -0.82 1.11 -4.51", "N -0.83 -1.86 -4.52", "N 1.75 -0.37 -4.52"]}, "run_times": ["the ground state of a slab in VASP, in PBEsol and then RPBE and then r²SCAN (142 atoms): 2,501 s on 16 vCPUs (Intel Xeon).", "a core hole of a slab in VASP, in PBEsol and then RPBE and then r²SCAN, 4 runs (142 atoms): 2,403 to 3,606 s each on 16 vCPUs (AMD EPYC, Intel Xeon)."]}